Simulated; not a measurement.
{"formula": "W2MoAl", "space_group": "P4_2/mmc", "property": "optical response and colour of a metal", "method": {"name": "r²SCAN", "program": "dft", "known_error": "In our tests on 21 metals, its reflectance near 633 nm missed the measured one by 4 percentage points in the median, but by 19 to 28 in copper, TiN and AuAl₂, and in an earlier test by 38 in VN."}, "notes": ["The spectrum is that of independent particles, without local fields or spin–orbit coupling. The free electrons' damping isn't calculated, but taken as 0.1 eV. The transitions between bands are smeared by 0.1 eV, and their lifetimes, which would smooth peaks and dips, are left out.", "A reflectance is a flat surface's at normal incidence, and the colour is that of its mirror reflection in daylight. They and ε are means over polarisations. The film is free-standing and has that mean ε, and the sunlight is AM1.5G. The sphere is far smaller than the wavelength, and a value for a range is a mean over photon energy.", "The lowest plasmon is taken as the first energy at which ε₁ rises through zero with an ε₂ under 2, or under 5 if that zero is sharp. The strongest peak of energy loss can lie far higher. Over 8 eV ε₁ often grazes zero, so the plasmon can be many eV wide, and another zero could have counted. Its energy hasn't been tested against measurement."], "structure": {"cell": {"a": 4.987, "c": 4.917}, "sites": [["W", "4j", 0.2495, 0, 0], ["Mo", "2f", 0.5, 0.5, 0.25], ["Al", "2c", 0, 0.5, 0]], "relaxed_in": "r²SCAN", "starting_structure": "a calculated one from the Open Quantum Materials Database"}, "values": {"unscreened_plasma_energy_of_free_electrons_eV": 4.59, "least_unscreened_plasma_energy_over_polarisations_eV": 4.36, "polarisation_of_plasmon_and_onset": "along c", "lowest_plasmon_eV": 22.09, "interband_onset_eV": null, "reflectance_percent": {"450 nm": 55, "550 nm": 58, "633 nm": 57, "650 nm": 57}, "permittivity_at_633_nm": {"ε1": 7.5, "ε2": 30}, "interband_ε2": {"0.5 eV": 39, "0.75 eV": 49, "1 eV": 36, "1.25 eV": 40, "1.5 eV": 37, "2 eV": 30, "3 eV": 23, "5 eV": 17}, "colour_CIELAB": {"L*": 81, "a*": -2, "b*": 2, "C*": 2}, "sunlight_absorbed_by_an_opaque_piece_percent": 40, "daylight_through_a_10_nm_film_percent": 14, "width_of_hyperbolic_range_eV": 0.0, "absorption_of_a_small_sphere_in_water_um2_per_um3": {"400 to 700 nm": 9.2, "700 to 1350 nm": 3.6}, "mean_interband_ε2_from_800_to_2500_nm": 41}, "ground_state": {"method": "r²SCAN", "program": "dft", "energy_above_hull_meV_per_atom": 19, "magnetic_order": "none"}, "notes_on_the_results": {"notes": ["The free electrons' plasma energy is 4.59 eV (4.4 across c and 5.0 along c). The plasmon is given for light polarised along c, where the crystal conducts best. That polarisation's ε₁ first rises through zero at 0.93 eV, but with an ε₂ of 38 that is too damped to count as a plasmon. The lowest zero that is sharp, or has little loss, is the plasmon at 22.09 eV.", "Up to 8 eV, the mean ε₂ of the transitions between bands has local peaks of 49 at 0.8 eV and 44 at 1.4 eV. For light polarised along c, the ε₂ of the transitions between bands is already over 1 at 0.3 eV, the lowest energy that is looked at, so no onset is given. A clear window, in which it stays under 1 just above the plasmon, is looked for only where the plasmon lies under 5 eV.", "At 633 nm, depending on the polarisation, it reflects 56% across c and 60% along c, a contrast of 5 points by the unrounded values.", "The absorption of a small sphere of it in water has no strong, clear peak between 0.5 and 5 eV, but rises to 31 μm² per μm³ by 5 eV. The sphere's plasmon needs ε₁ near −3.5 and a small ε₂.", "From 3.20 eV to 3.67 eV, ε₁ is negative for one polarisation and positive for another, and that is the widest of several such stretches. But to count as hyperbolic it has to be larger in size than ε₂ in both, and no such range is 0.05 eV wide. Within that stretch it comes nearest at 3.55 eV, where ε is −1.6 + 21i across c and 1.7 + 23i along c."]}, "run_times": {"this_property": ["r²SCAN single point with independent-particle optics (8 atoms, 432 k-points, 116 bands, k·p interpolation between the k-points): 57 s on 4 vCPUs (AMD EPYC)."]}}